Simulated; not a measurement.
{"formula": "KCoF3", "space_group": "Pm-3m", "property": "relaxed structure and ground state", "method": {"name": "MS2", "program": "VASP 6.6.1", "in_general": "The crystal is relaxed with density functional theory in VASP, a plane-wave PAW code, using MS2, a meta-GGA functional, with spin. DFT starts from a learned potential's guess (PET-MAD or PET-OMat) where that lies near the starting structure, and from the starting structure too where the guess goes far. A few collinear magnetic orders are tried wherever a moment survives, and the relaxation keeps the starting symmetry unless such an order lowers it. All this is at 0 K, for perfectly ordered crystals, without zero-point energy, spin–orbit coupling, a Hubbard U or long-range dispersion forces. VASP gives the energies, forces and stresses, and our own optimiser moves the atoms and the cell, with the stress corrected for the finite cutoff. In our tests, runs on one structure settled in states up to 0.17 eV per atom apart, and volumes were up to 8% too small."}, "caution": "Some of these results are doubtful; see the notes after them.", "values": {"volume_Å3_per_atom": 13.42, "density_g_per_cm3": 3.84, "formation_energy_eV_per_atom": -2.371, "band_gap_eV": 2.34, "least_direct_gap_eV": 2.34, "magnetic_order": "antiferromagnetic", "net_spin_moment_μB_per_formula_unit": 0.0, "largest_atomic_spin_moment_μB": 2.55}, "structure": {"cell": {"a": 4.063}, "sites": [["K", "1a", 0, 0, 0], ["Co", "1b", 0.5, 0.5, 0.5], ["F", "3c", 0, 0.5, 0.5]], "relaxed_in": "MS2", "starting_structure": "a measured one from the Crystallography Open Database", "before_relaxation": {"space_group": "Pm-3m", "cell": {"a": 4.071}, "sites": [["K", "1a", 0, 0, 0], ["Co", "1b", 0.5, 0.5, 0.5], ["F", "3c", 0, 0.5, 0.5]]}}, "measured": ["Measured at an unlisted temperature: a = 4.071 Å (Knox, Acta Crystallographica 14, 583, 1961; COD 2310428). The relaxed volume is 0.6% smaller."], "notes_on_the_results": {"notes": ["Relaxed KCoF₃: space group Pm-3m, 5 atoms in the primitive cell, 13.42 Å³ per atom, 3.84 g/cm³", "Neighbours: K has 12 F at 2.87 Å [KF₁₂ cuboctahedron]. Co has 6 F at 2.03 Å [CoF₆ octahedron]. F has 2 Co at 2.03 Å (180° apart) and 4 K at 2.87 Å. The shortest K–Co distance is 3.52 Å.", "Formation energy: −2.371 eV per atom, from bcc K (space group Im-3m), ferromagnetic fcc Co (space group Fm-3m, not its usual form) and F₂ molecules.", "Magnetism: antiferromagnetic, with no net moment. Spins are opposed in all of the Co–Co pairs at 4.06 Å and in none at 5.75 Å. The spins form alternating (111) layers, 2.3 Å apart. The pairs that F bridges at over 140° are Co–F–Co at 4.06 Å (180°), all opposed. The moments within atomic spheres, whose radii are about 0.4 of each atom's shortest bond and so grow with it, are Co ±2.55 μB.", "This is the lowest state found from 19 collinear starts. On one structure close to the final one, rougher runs with fewer k-points give the states these energies in meV per Co, by the share of Co–Co pairs that are opposed: this order (all at 4.06 Å), −761; 1/3 at 4.06 Å, −707; 2/3 at 4.06 Å, −465; parallel, 0. With the full k-points, this state lies 292 meV per Co below parallel spins. Its orbitals stay ordered only under a strain of 1.5%, more than they cause, so that was kept, and its energy is a little above its minimum. In the list, the state at 0 is a metal.", "The starting symmetry leaves electrons in a partly filled degenerate level, so strains that split it were tried too, and led to this state. Parallel spins weren't found with it split alike, so the difference between the two isn't a coupling of spins alone, and isn't counted as one.", "That distortion strains the crystal by up to 1.5%, which is averaged out in the structure above.", "Band gap (MS2): 2.34 eV, direct. That is in the zone of the magnetic cell, which is twice as large as the crystal's primitive cell and folds its bands."]}, "run_times": {"this_calculation": ["VASP, MS2 single point, 24 runs: from 50 s (5 atoms, 5×5×5 k-mesh, spin-polarised, light settings) to 10 min (10 atoms, 144 k-points, spin-polarised) on 4 vCPUs, summing to 1.8 h.", "VASP, MS2 single point, 2 runs (10 atoms, 196 k-points, spin-polarised): 3.3 to 4.2 min each on 16 vCPUs (Intel Xeon).", "The learned potential PET-OMat, finite-difference Hessian to precondition DFT's relaxation, 7 runs: from 7 s (5 atoms) to 11 s (10 atoms) on 4 vCPUs, summing to 57 s.", "VASP, MS2 relaxation, 7 runs (spin-polarised): from 2.8 min (5 atoms, 250 k-points, 3 steps) to 25 min (10 atoms, 48 k-points, 6 steps) on 16 vCPUs, summing to 75 min.", "VASP, MS2 single point with band energies (10 atoms, 196 k-points, bands at 79 k-points, spin-polarised): 7.4 min on 16 vCPUs (AMD EPYC).", "Together these used 31 vCPU-hours."]}}